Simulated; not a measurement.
{"formula": "Sr2CoPtO6", "space_group": "P-1", "property": "plasma frequency and Fermi velocity", "method": {"name": "r²SCAN+U (U = 2.3 eV on Co)", "program": "The DFT code and BoltzTraP2 26.3.1", "known_error": "In our tests on 28 metals, its plasma frequencies missed the measured ones by 13% in the median and were mostly too high, most of all in the magnets Fe and FeSn, at 1.7 and 2.6 times the measured."}, "notes": ["BoltzTraP2 interpolated the bands from 868 irreducible k-points. The sums over the Fermi surface are at 300 K, without spin–orbit coupling. The plasma frequency is Drude's, unscreened. All electrons are taken to have one mean free path λ, which isn't calculated. Correlations that make electrons heavier are left out.", "These figures depend on the U, and this method can leave a real Mott insulator metallic.", "These are the figures of the magnetic order that is given, and can change much with that order.", "The remaining notes are on the crystal's structure and ground state.", "The magnetic orders were compared without spin–orbit coupling, which is strong on Pt, and can change which is lowest.", "r²SCAN+U can choose the wrong magnetic order, or give one to a crystal that really has none."], "caution": "The crystal's structure or ground state is in some doubt; see the notes after the results.", "structure": {"cell": {"a": 5.492, "b": 5.508, "c": 5.524, "alpha": 118.78, "beta": 91.59, "gamma": 118.53}, "sites": [["Sr", "2i", 0.2531, 0.505, 0.7538], ["Co", "1a", 0, 0, 0], ["Pt", "1f", 0.5, 0, 0.5], ["O", "2i", 0.1953, 0.9456, 0.6894], ["O", "2i", 0.2781, 0.0023, 0.2145], ["O", "2i", 0.2811, 0.5083, 0.2243]], "relaxed_in": "r²SCAN+U (U = 2.3 eV on Co)", "starting_structure": "a calculated one from the Alexandria database"}, "values": {"plasma_frequency_eV": 1.77, "rms_fermi_velocity_1e5_m_per_s": 1.82, "resistivity_times_mean_free_path_1e-16_ohm_m2": 31.7, "lowest_plasma_frequency_eV": 1.71, "highest_plasma_frequency_eV": 1.84, "resistivity_times_mean_free_path_along_best_axis_1e-16_ohm_m2": 28.9, "resistivity_times_mean_free_path_along_worst_axis_1e-16_ohm_m2": 36.8, "spin_polarisation_of_current_percent": -100}, "ground_state": {"method": "r²SCAN+U", "program": "dft", "energy_above_hull_meV_per_atom": 28, "magnetic_order": "ferromagnetic", "kind_of_order_is_decided_in_this_method": false}, "notes_on_the_results": {"notes": ["The plasma frequency is 1.84 eV at 20° from the normal to the bc plane, 1.76 at 14° from [1−1−1] and 1.71 at 8° from c, with a root mean square of 1.77.", "The resistivity times λ is 28.9 × 10⁻¹⁶ Ω m² at 27° from the normal to the bc plane, 30.5 at 22° from [011] and 36.8 at 5° from [1−11], with a harmonic mean of 31.7.", "The mean plasma frequency is 0.02 eV for the majority spin and 1.77 eV for the minority spin, which add in squares. In these sums the two spins have 0.00 and 0.44 states per eV and atom. With one relaxation time, the current's spin polarisation is 100%, in favour of the minority spin.", "The remaining notes are on the crystal's structure and ground state.", "The magnetic order is undecided, since the lowest states are too close to rank with confidence.", "The crystal comes out as a metal with its U, which suits insulators: a U favours moments, and an order of charges or orbitals that would open a gap can be missed."]}, "run_times": {"this_property": ["r²SCAN+U single point with band energies, 3 runs (10 atoms, 810 k-points, spin-polarised): from 51 s (bands at 868 k-points) to 89 s (bands at 320 k-points) on 16 vCPUs (AMD EPYC), summing to 3.7 min.", "BoltzTraP2, band interpolation and Boltzmann transport, 2 runs (10 atoms, 6 bands): 5 s (365 irreducible k-points) and 8 s (868 irreducible k-points) on 4 vCPUs (AMD EPYC).", "Together these used 61 vCPU-minutes."]}}